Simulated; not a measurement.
{"property": "how strain changes a hop's barrier", "host": "rock-salt TiN", "formula": "TiN", "defect": "S on a site of N paired with a vacancy of N", "symbol": "S_N–v_N", "method": "Plane-wave PAW DFT, in a supercell of 128 sites with 4×4×4 k-points, Methfessel–Paxton smearing of 0.2 eV and the defect's own symmetry, at 0 K and without vibrations, dispersion or spin–orbit coupling. The starts are the lowest form and the highest saddle of the lowest path for long-range travel that a search with elastic bands had found in r²SCAN, without strain and with an older build. That path keeps the vacancy within 4.3 Å of the guest. PBEsol relaxed the atoms to 0.005 eV/Å without strain, and to 0.01 at each strain of the series. The saddle, to twice those forces, came from a minimum-mode search on 2×2×2 k-points that tested its curvature and order once but not its ends, and was mostly followed by relaxations across that mode and our own Newton steps along it. r²SCAN and RPBE each moved the atoms again, without strain. Each method has its own lattice and elastic constants, and its cutoff's middle is 510 eV in PBEsol, 570 eV in r²SCAN and 510 eV in RPBE. Each relaxed cell was searched for lower electronic states of that symmetry. A strained one starts from the unstrained structure and magnetic order, so another form may come lower under strain. Dipoles come from the stress less the perfect supercell's, averaged over the defect's own symmetry.", "known_error": "This kind missed its check against measurements. The main methods missed five measured migration volumes, all small and four of them in metals, by 93% of their mean size on average, and one in its sign. PBEsol came within 15% on average of ten activation volumes of diffusion in Cu, Ag, Au and Al, but those are mostly the vacancy's formation. Five interstitials' anisotropies at rest in bcc metals came within 4% on average, though four were measured only as one range. No compound or saddle's anisotropy was checked. The k-mesh suits the barrier and the migration volume, in which its error mostly cancels, but is coarse for each state's own relaxation volume and dipole. ", "definitions": "Strain and stress are positive in tension. The conventional cell's a lies along x and its b in the plane of x and y, and tensors are listed as xx, yy, zz, yz, xz and xy. The elastic dipole is minus the formation energy's slope in the strain, with the atoms' chemical potentials fixed. The relaxation volume is that energy's slope in the pressure, where 1 Å³ is 6.24 meV/GPa. It's the crystal's change of volume at a fixed number of sites. An atom's listed neighbours are only its nearest, and may leave out bonds that are over about a tenth longer. So these volumes and the series leave out the new site that a vacancy's atom may take elsewhere, which its formation volume and enthalpy would include. The barrier is the saddle's energy over the lowest form's, which needn't lie beside it, and leaves out the defect's formation. The migration dipole is the saddle's less the mean over the lowest form's orientations, and a positive migration volume means that pressure raises the barrier. Under biaxial strain the crystal is a film on the named plane with a free face, and under uniaxial stress a bar along the named direction with free sides, both by linear elasticity. Slopes are for the printed orientation under each equivalent plane or direction. The series takes at each sign the one that lowers the energy most, as if the defect could turn, and does so for the form and the saddle separately, so it gives the easiest copy of this hop, which needn't be enough for long-range travel. The barrier's slopes hold only while a strain splits the lowest form's orientations by less than kT.", "notes": ["Another form lay within 0.15 eV of the lowest, and could fall below it under strain.", "The series changes the barrier by more than the margin at which the search met another saddle on this path. No such rival was strained, so at the larger strains this needn't be the barrier to travel."], "host_crystal": {"space_group": "Fm-3m", "a_b_c_Å": {"PBEsol": [4.204, 4.204, 4.204], "r²SCAN": [4.232, 4.232, 4.232], "RPBE": [4.274, 4.274, 4.274]}, "volume_per_atom_Å3": {"PBEsol": 9.29, "r²SCAN": 9.47, "RPBE": 9.76}, "bulk_modulus_GPa": {"PBEsol": 301, "r²SCAN": 296, "RPBE": 262}, "elastic_constants_in_PBEsol_GPa": {"C11": 644, "C12": 129, "C44": 173}}, "lowest_form": {"structure_in_PBEsol": {"point_group_within_0.04_Å": "mm2", "in_words": "One S has 6 Ti at 2.26 to 2.30 Å, and lies on a site of N, which in the perfect crystal has 6 neighbours at a mean 2.10 Å. A site of N, which in the perfect crystal has 6 neighbours at a mean 2.10 Å, is empty, with 6 Ti at 2.18 to 2.22 Å from its middle.", "nearest_atoms_Å": ["S -1.03 -1.03 0.00", "Ti 1.03 1.03 -2.18", "Ti 1.03 1.03 2.18", "Ti 1.05 3.23 0.00", "Ti 3.23 1.05 0.00", "Ti -1.18 1.22 0.00", "Ti 1.22 -1.18 0.00", "Ti -1.07 -1.07 -2.29", "Ti -1.06 -3.33 0.00", "Ti -1.07 -1.07 2.29", "Ti -3.33 -1.06 0.00"]}, "Bader_charges_and_volumes_in_PBEsol": "S -1.31 e and 15.7 Å³; the perfect host's N -1.73 e and 10.8 Å³; the perfect host's Ti +1.73 e and 7.8 Å³", "elastic_dipole_eV": {"PBEsol": [19.3, 19.3, 19.4, 0.0, 0.0, -1.8], "r²SCAN": [19.8, 19.8, 19.9, 0.0, 0.0, -1.8], "RPBE": [18.7, 18.7, 18.7, 0.0, 0.0, -1.7]}, "relaxation_volume_Å3": {"PBEsol": 10.3, "r²SCAN": 10.7, "RPBE": 11.4}}, "saddle": {"structure_in_PBEsol": {"point_group_within_0.04_Å": "mmm", "in_words": "One S lies between the sites, with 2 Ti at 2.04 Å. One Ti has 2 N at 1.91 Å and 1 S at 2.04 Å, and lies 0.56 Å from a site of Ti, which in the perfect crystal has 6 neighbours at a mean 2.10 Å. A site of N, which in the perfect crystal has 6 neighbours at a mean 2.10 Å, is empty, with 4 Ti at 2.10 to 2.20 Å and 2 Ti at 2.52 to 2.53 Å from its middle. A second has the same distances. The host's other largest moves are Ti by 0.55 Å.", "nearest_atoms_Å": ["Ti -1.08 1.08 0.00", "S 0.36 -0.36 0.00", "N -2.96 0.71 0.00", "N -0.71 2.96 0.00", "Ti 1.80 -1.80 0.00", "Ti -0.66 -1.38 -2.10", "Ti 1.38 0.66 -2.10", "Ti -0.66 -1.38 2.10", "Ti 1.38 0.66 2.10", "Ti -0.69 -3.61 0.00", "Ti 3.61 0.69 0.00", "Ti 1.41 2.89 0.00", "Ti -2.89 -1.41 0.00"]}, "Bader_charges_and_volumes_in_PBEsol": "S -1.32 e and 17.2 Å³; Ti +1.45 e and 8.1 Å³", "elastic_dipole_eV": {"PBEsol": [33.6, 33.6, 6.9, 0.0, 0.0, -13.8], "r²SCAN": [33.8, 33.8, 7.2, 0.0, 0.0, -13.5], "RPBE": [32.1, 32.1, 8.7, 0.0, 0.0, -13.2]}, "relaxation_volume_Å3": {"PBEsol": 13.2, "r²SCAN": 13.5, "RPBE": 14.9}}, "hop": {"largest_moves_between_its_ends": "S by (2.0, 2.0, 0.0) Å", "barrier_eV": {"PBEsol": 3.61, "r²SCAN": 3.84, "RPBE": 3.44}, "migration_dipole_eV": {"PBEsol": [14.3, 14.3, -12.4, 0.0, 0.0, -13.8], "r²SCAN": [13.9, 13.9, -12.7, 0.0, 0.0, -13.5], "RPBE": [13.4, 13.4, -10.0, 0.0, 0.0, -13.2]}, "migration_volume_Å3": {"PBEsol": 2.9, "r²SCAN": 2.7, "RPBE": 3.4}, "slopes_of_the_barrier": {"meV_per_%_of_biaxial_strain": {"(0 0 1)": {"PBEsol": -336, "r²SCAN": -334, "RPBE": -313}, "(0 1 0), (1 0 0)": {"PBEsol": 39, "r²SCAN": 48, "RPBE": 27}}, "meV_per_%_of_strain_under_uniaxial_stress": {"[1 0 0], [0 1 0]": {"PBEsol": -140, "r²SCAN": -137, "RPBE": -128}, "[0 0 1]": {"PBEsol": 172, "r²SCAN": 177, "RPBE": 150}}}, "classical_rates_with_an_assumed_prefactor_of_1e13_per_s": {"at_400_°C": {"log10_of_hops_per_s": {"PBEsol": -14.0, "r²SCAN": -15.7, "RPBE": -12.8}, "factor_at_1_GPa_of_pressure": {"PBEsol": 0.73, "r²SCAN": 0.74, "RPBE": 0.69}, "range_of_the_methods_in_decades": 3.0}}}, "agreement_of_the_methods": "Each of the defect's volumes and slopes has 3 methods. Of the 7 that aren't close to zero, they agree on every sign, and their range is a median 11% of the largest size.", "series_in_PBEsol": {"hydrostatic_pressure": {"volume_change_%": [-1.5, 0.0, 1.5], "pressure_GPa": [4.67, 0.0, -4.36], "lowest_form": {"mean_distance_from_S_to_its_6_nearest_Ti_Å": [2.269, 2.284, 2.299], "mean_distance_from_an_empty_site_of_N_to_its_neighbours_Å": [2.18, 2.199, 2.219]}, "saddle": {"mean_distance_from_S_to_its_2_nearest_Ti_Å": [2.029, 2.04, 2.05], "mean_distance_from_an_empty_site_of_N_to_its_neighbours_less_any_that_has_left_its_site_Å": [2.257, 2.275, 2.293]}, "barrier_eV": [3.691, 3.611, 3.528]}, "biaxial_strain_on_(0 0 1)_unless_another_is_named": {"strain_%": [-2.0, -1.0, 0.0, 1.0, 2.0], "stress_GPa": [-16.43, -7.69, 0.0, 6.76, 12.67], "volume_change_per_unit_strain": 1.6, "lowest_form": {"plane": ["(0 0 1)", "(0 0 1)", null, "(0 1 0)", "(0 1 0)"], "mean_distance_from_S_to_its_6_nearest_Ti_Å": [2.253, 2.268, 2.284, 2.3, 2.316], "mean_distance_from_an_empty_site_of_N_to_its_neighbours_Å": [2.16, 2.18, 2.199, 2.22, 2.241]}, "saddle": {"plane": ["(0 1 0)", "(0 1 0)", null, "(0 0 1)", "(0 0 1)"], "mean_distance_from_S_to_its_2_nearest_Ti_Å": [2.03, 2.034, 2.04, 2.061, 2.084], "mean_distance_from_an_empty_site_of_N_to_its_neighbours_less_any_that_has_left_its_site_Å": [2.237, 2.255, 2.275, 2.292, 2.309]}, "barrier_eV": [3.405, 3.543, 3.611, 3.277, 2.944]}, "uniaxial_stress_along_[1 0 0]_unless_another_is_named": {"strain_%": [-1.0, 0.0, 1.0], "stress_GPa": [-6.35, 0.0, 5.67], "volume_change_per_unit_strain": 0.67, "lowest_form": {"direction": ["[1 0 0]", null, "[0 0 1]"], "mean_distance_from_S_to_its_6_nearest_Ti_Å": [2.277, 2.284, 2.291], "mean_distance_from_an_empty_site_of_N_to_its_neighbours_Å": [2.191, 2.199, 2.208]}, "saddle": {"direction": ["[0 0 1]", null, "[1 0 0]"], "mean_distance_from_S_to_its_2_nearest_Ti_Å": [2.043, 2.04, 2.049], "mean_distance_from_an_empty_site_of_N_to_its_neighbours_less_any_that_has_left_its_site_Å": [2.265, 2.275, 2.282]}, "barrier_eV": [3.424, 3.611, 3.461]}}, "run_times": ["PBEsol relaxation and search for lower states of the perfect supercell, in the DFT code (128 atoms): 54 s on 32 vCPUs (AMD EPYC).", "PBEsol relaxation and search for lower states, in the DFT code (127 atoms): 349 s on 32 vCPUs (AMD EPYC).", "PBEsol relaxations and searches for lower states under strain of the perfect supercell, in the DFT code, 5 runs (128 atoms): 111 to 701 s each on 32 vCPUs (AMD EPYC).", "PBEsol relaxations and searches for lower states under strain, in the DFT code, 3 runs (127 atoms): 823 to 2,467 s each on 32 vCPUs (AMD EPYC 9755, Intel Xeon).", "PBEsol saddle search, in the DFT code (127 atoms): 777 s on 32 vCPUs (Intel Xeon).", "PBEsol saddle search and search for lower states, in the DFT code (127 atoms): 481 s on 32 vCPUs (AMD EPYC 9755).", "PBEsol saddle searches and searches for lower states under strain, in the DFT code, 3 runs (127 atoms): 833 to 1,774 s each on 32 vCPUs (AMD EPYC, AMD EPYC 9755, Intel Xeon).", "r²SCAN relaxation and search for lower states of the perfect supercell, in the DFT code (128 atoms): 100 s on 32 vCPUs (AMD EPYC).", "r²SCAN relaxation and search for lower states, in the DFT code (127 atoms): 525 s on 32 vCPUs (Intel Xeon).", "r²SCAN saddle search and search for lower states, in the DFT code (127 atoms): 463 s on 32 vCPUs (AMD EPYC).", "RPBE relaxation and search for lower states of the perfect supercell, in the DFT code (128 atoms): 62 s on 32 vCPUs (AMD EPYC).", "RPBE relaxation and search for lower states, in the DFT code (127 atoms): 407 s on 32 vCPUs (Intel Xeon).", "RPBE saddle search and search for lower states, in the DFT code (127 atoms): 563 s on 32 vCPUs (AMD EPYC 9755)."]}